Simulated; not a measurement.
{"formula": "MgIn12Bi6", "space_group": "R-3m", "property": "relaxed structure and formation energy", "method": {"name": "r²SCAN+rVV10", "program": "dft"}, "notes": ["A learned potential took the relaxation's first steps, and DFT finished it. No distortion of lower symmetry was looked for, except any that an order of spins or orbitals brings, so the crystal may be unstable against one.", "The values with spin–orbit coupling rest on a further run, with no atom moved. All the others leave it out.", "The hull is built from a list of measured and predicted phases of these elements, in the same method. Most of those were relaxed by a learned potential and then loosely by DFT, which in a few left the potential's cell as it was.", "Without spin–orbit coupling, which lowers free atoms of Tl, Pb, Bi and Po, the cohesive energy is too high.", "The states at the Fermi level are averaged over about 0.1 eV.", "A label such as In1 counts that element's sites, in the structure's order.", "The formation energy is relative to hcp Mg, fcc In and rhombohedral Bi.", "Our list of phases has no other structure of this formula, so none was compared."], "values": {"formation_energy_eV_per_atom": 0.044, "energy_above_hull_meV_per_atom": 93, "cohesive_energy_eV_per_atom": 2.53, "band_gap_eV": 0.0, "states_at_fermi_level_per_eV_per_atom": 0.53, "unenhanced_sommerfeld_coefficient_mJ_per_K2_per_mol_of_atoms": 1.24, "density_g_per_cm3": 8.16, "volume_Å3_per_atom": 28.46, "magnetic_order": "none", "formation_energy_with_spin_orbit_eV_per_atom": 0.041, "band_gap_with_spin_orbit_eV": 0.0, "states_at_fermi_level_with_spin_orbit_per_eV_per_atom": 0.54, "dimensions_of_bonding": 3, "is_polar": false, "nearest_neighbours_Å": {"In–In": 3.0, "Mg–Bi": 3.08}, "neighbours": {"Mg": "6 Bi at 3.08 Å and 6 In at 3.63 Å [distorted icosahedron]", "In1": "6 In (3 at 3.00 to 3.08 and 3 at 3.45 to 3.68 Å) and 4 Bi (2 at 3.26 and 2 at 3.45 Å)", "In2": "7 In at 3.00 to 3.67 Å, 4 Bi (2 at 3.29 and 2 at 3.72 Å) and 1 Mg at 3.63 Å", "Bi": "1 Mg at 3.08 Å, 8 In at 3.26 to 3.72 Å and 2 Bi at 3.57 Å"}, "lowest_mixture_of_other_formulas": [{"formula": "InBi", "space_group": "F-43m", "share_of_atoms": 0.561, "formation_energy_eV_per_atom": -0.04, "structure_is_from": "the Materials Project"}, {"formula": "In", "share_of_atoms": 0.351}, {"formula": "Mg3Bi2", "space_group": "P-3m1", "share_of_atoms": 0.088, "formation_energy_eV_per_atom": -0.31, "structure_is_from": "the Materials Project"}], "energy_above_that_mixture_meV_per_atom": 93}, "structure": {"cell": {"a": 9.359, "c": 21.388}, "sites": [["Mg", "3a", 0, 0, 0], ["In", "18h", 0.1096, 0.8904, 0.4077], ["In", "18h", 0.1132, 0.8868, 0.1464], ["Bi", "18h", 0.1546, 0.8454, 0.7153]], "relaxed_in": "r²SCAN+rVV10", "before_relaxation": {"source": "a calculated one from the Alexandria database", "space_group": "R-3m", "cell": {"a": 9.555, "c": 21.504}, "sites": [["Mg", "3a", 0, 0, 0], ["In", "18h", 0.11, 0.89, 0.4065], ["In", "18h", 0.1143, 0.8857, 0.1446], ["Bi", "18h", 0.1546, 0.8454, 0.7136]]}}, "notes_on_the_results": {"notes": ["The InBi in the mixture lies 13 meV per atom below a measured form, which is in space group P4/nmm (COD 9008957).", "No lower state came from starting with parallel or opposed spins."], "on_the_method": {"known_error": "On compounds with a large volume per atom in our tests, it missed measured formation enthalpies by 0.06 eV per atom and volumes by 1.7% on average. Its competing phases and elements may have used any of our builds. Put on one zero, their energies agreed within 0.13 meV per atom in nine of ten, but about one magnetic run in fifty ended in another state."}}, "run_times": {"relaxation_and_ground_state": ["The learned potential PET-MAD, first guess at the structure, which DFT may not use (19 atoms): 15 s on 4 vCPUs (AMD EPYC).", "r²SCAN+rVV10 single point, 2 runs (19 atoms): 15 s (4×4×4 k-mesh, light settings) and 28 s (3×3×3 k-mesh, spin-polarised) on 4 vCPUs (Intel Xeon).", "r²SCAN+rVV10 single point, 7 runs (spin-polarised, light settings): from 13 s to 46 s (both of those: 19 atoms, 4×4×4 k-mesh) on 16 vCPUs (Intel Xeon), summing to 3.0 min.", "r²SCAN+rVV10 relaxation, 2 runs (19 atoms): 23 s (80 k-points, 7 steps) and 97 s (175 k-points, 8 steps) on 16 vCPUs (Intel Xeon).", "r²SCAN+rVV10 single point with band energies (19 atoms, 108 k-points, bands at 60 k-points): 27 s on 16 vCPUs (Intel Xeon).", "r²SCAN+rVV10 single point with density of states (19 atoms, 50 k-points, 400-point k-mesh for the density of states): 18 s on 16 vCPUs (Intel Xeon).", "r²SCAN+rVV10+SOC single point with density of states (19 atoms, 50 k-points, 400-point k-mesh for the density of states): 57 s on 16 vCPUs (Intel Xeon).", "Together these used 1.9 vCPU-hours."]}}